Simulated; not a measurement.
{"formula": "K2MoO4", "space_group": "C2/m", "property": "effective masses", "method": {"name": "r²SCAN without spin–orbit coupling or phonons, as the bare bands' conductivity masses, averaged over each edge's carriers at 300 K", "program": "The DFT code and BoltzTraP2 26.3.1"}, "notes": ["A carrier's mass is the harmonic mean over directions.", "The distance to the next band is the least at one k-point, among the states within 0.1 eV of the edge.", "Values are capped at 50 mₑ. A heavier mass is only rough, and the interpolation's noise can make it far too light.", "Coordinates of k are in the reciprocal axes of the conventional cell.", "The remaining notes are on the crystal's structure and ground state.", "In a wide-gap oxide of Ti, V, Nb, Ta, Mo or W, the gap in r²SCAN is typically 0 to 15% below the measured edge of absorption, by our tests."], "caution": "Some of these results are doubtful; see the notes after them.", "structure": {"cell": {"a": 12.344, "b": 6.052, "c": 7.513, "beta": 115.57}, "sites": [["K", "4i", 0.01, 0, 0.2352], ["K", "4i", 0.3443, 0, 0.2521], ["Mo", "4i", 0.3246, 0, 0.7751], ["O", "4i", 0.1682, 0, 0.6188], ["O", "4i", 0.4122, 0, 0.6405], ["O", "8j", 0.1422, 0.2616, 0.0746]], "relaxed_in": "r²SCAN", "starting_structure": "a measured one from the Crystallography Open Database"}, "values": {"electron_mass_mₑ": 3.5, "electron_masses_by_direction_mₑ": {"along b": 2.1, "along a": 2.7, "normal to the ab plane": "over 50"}, "electron_density_of_states_mass_mₑ": 4.6, "effective_density_of_conduction_states_at_300_K_per_cm3": 2.4e+20, "conduction_bottom_at": "zone-boundary point k = (0, 0, 0.5)", "distance_to_the_next_conduction_band_eV": 0.09, "hole_mass_mₑ": 4.1, "hole_masses_by_direction_mₑ": {"at 24° from [101]": 3.2, "at 6° from [10−1]": 3.9, "along b": 6.2}, "hole_density_of_states_mass_mₑ": 3.7, "effective_density_of_valence_states_at_300_K_per_cm3": 1.8e+20, "valence_top_at": "zone-boundary point k = (1, 0, −0.5)", "distance_to_the_next_valence_band_eV": 0.1}, "ground_state": {"method": "r²SCAN", "program": "dft", "energy_above_hull_meV_per_atom": 0, "magnetic_order": "none"}, "notes_on_the_results": {"notes": ["Electrons, whose edge lies at the zone-boundary point k = (0, 0, 0.5): 2.09 mₑ along b, 2.68 along a and 100 normal to the ab plane, with a harmonic mean of 3.48. Their density-of-states mass, with all bands and valleys, is 4.57 mₑ. At the edge's own wavevector, the next band lies 0.17 eV higher. Among the states within 0.1 eV of the edge, that vertical distance falls to about 0.09 eV."], "on_the_method": {"known_error": "We have no test on bands as narrow as its electrons' and holes', whose masses depend strongly on the functional, and whose real carriers often hop as small polarons."}}, "run_times": {"this_property": ["r²SCAN single point with band energies, 4 runs (14 atoms, 36 k-points): from 7 s (bands at 60 k-points) to 23 s (bands at 320 k-points) on 16 vCPUs (AMD EPYC), summing to 67 s.", "r²SCAN single point with band energies (14 atoms, 36 k-points, bands at 10 k-points): 8 s on 4 vCPUs (AMD EPYC).", "BoltzTraP2, band interpolation and Boltzmann transport (14 atoms, 10 bands, 322 irreducible k-points): 6 s on 4 vCPUs (Intel Xeon).", "Together these used 19 vCPU-minutes."]}}